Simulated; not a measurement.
{"formula": "Ge5Te6", "space_group": "C2/m", "property": "Bader charges", "method": {"name": "r²SCAN+rVV10, with Bader's analysis of the density", "program": "our DFT code", "known_error": "In our tests on over 100 crystals, our DFT code's and VASP's mean charges of an element differed by 0.01 e in the median, and by about 0.3 e at most, in perchlorates, where our DFT code's match a calculation with all the electrons."}, "notes": ["A Bader charge is not an oxidation state: in a salt it's usually smaller, and in an alloy it also counts how the atoms share the space.", "Our own script averages the atoms' charges, and gives any maximum of the density on a bond between two like atoms of a non-metal or metalloid to those atoms.", "Electrons between the atoms, as in an electride, count as an atom's unless the density has a maximum there.", "The values leave out spin–orbit coupling."], "structure": {"cell": {"a": 7.098, "b": 12.471, "c": 7.109, "beta": 109.92}, "sites": [["Ge", "2a", 0, 0, 0], ["Ge", "4g", 0, 0.3165, 0], ["Ge", "4h", 0, 0.1579, 0.5], ["Te", "4i", 0.2521, 0, 0.7526], ["Te", "8j", 0.2445, 0.3352, 0.7449]], "relaxed_in": "r²SCAN+rVV10", "starting_structure": "a calculated one from the Alexandria database"}, "values": {"mean_charges_e": {"Ge": 0.4, "Te": -0.33}, "mean_basin_volumes_Å3": {"Ge": 19.2, "Te": 33.3}}, "ground_state": {"method": "r²SCAN+rVV10", "program": "our DFT code", "energy_above_hull_meV_per_atom": 53, "magnetic_order": "none"}, "run_times": {"this_property": ["Our DFT code, r²SCAN+rVV10 single point with Bader charges (11 atoms, 288 k-points): 20 s on 16 vCPUs (AMD EPYC)."]}}